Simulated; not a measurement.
{"formula": "Zn4Se3S", "space_group": "P-43m", "property": "vacancy", "of": {"defect": "S vacancy", "charge": 0}, "method": {"name": "r²SCAN supercell, relaxed in a fixed cell", "program": "dft", "known_error": "In 25 pure metals the vacancy's energy was 0.3 eV from the measured one on average and up to 1.1 eV off, and five vacancies other than O's in compounds with a gap were 0.2 to 1.1 eV too low; no alloy or metallic compound was checked, and of magnetic compounds only two oxides, whose O vacancies were 0.3 and 0.9 eV too high."}, "notes": ["It is in a supercell of 64 atoms that repeats every 11.2 Å.", "In the compound the chemical potential of S is at most its element's, and wherever it is lower, the vacancy costs less by as much.", "Only the neutral defect was calculated, though in a crystal with a gap a charged one may cost less.", "The remaining notes are on the crystal's structure and ground state.", "The gap in r²SCAN is typically 20 to 30% too narrow, by our tests."], "structure": {"cell": {"a": 5.597}, "sites": [["Zn", "4e", 0.2436, 0.2436, 0.2436], ["Se", "3c", 0, 0.5, 0.5], ["S", "1a", 0, 0, 0]], "relaxed_in": "r²SCAN", "starting_structure": "an ordered model of a disordered alloy, made by putting other elements into a structure from the Materials Project or the Crystallography Open Database and relaxing it with the learned potential PET-OMat"}, "values": {"formation_energy_with_its_atom_put_in_its_element_eV": 4.1, "the_same_with_no_atom_moved_eV": 4.59, "element_as": "orthorhombic S₈ (space group Fddd)", "change_of_net_moment_muB": 0.0}, "ground_state": {"method": "r²SCAN", "program": "dft", "energy_above_hull_meV_per_atom": 7, "magnetic_order": "none"}, "notes_on_the_results": {"notes": ["Relaxing moves the nearest atoms: 4 Zn by between 0.60 Å inwards and 0.50 Å outwards. The only distance that shortens by 0.4 Å or more, to under 3.6 Å, is Zn–Zn, from 3.86 to 2.55 Å.", "The crystal's gap in r²SCAN is 2.01 eV, and the vacancy leaves no level deep in it, and no free electrons or holes. Its filled levels lie up to about 0.1 eV above the valence band, so any electrons that it frees lie there or lower.", "A learned potential (PET-OMat) gave DFT its first guess. It also pushed the atoms around this vacancy to look for other minima, and found two low ones. One of those led DFT to the form that counts. Such a search can miss a still lower one. Also relaxed: the same site from its first guess, 0.19 eV higher (its largest move is Zn's 0.30 Å and its shortest new contact is Zn–Zn at 3.36 Å)."]}, "run_times": {"this_property": ["The learned potential PET-OMat, relaxations of a supercell with a vacancy (63 atoms, 1 defect position): 33 s on 16 vCPUs (AMD EPYC).", "r²SCAN relaxation in a fixed cell, 5 runs (4 k-points): from 21 s (63 atoms, 4 steps) to 29 s (63 atoms, 6 steps) on 16 vCPUs (AMD EPYC), summing to 2.1 min.", "r²SCAN single point, 5 runs (63 atoms): from 18 s (4 k-points, spin-polarised) to 71 s (3×3×3 k-mesh) on 16 vCPUs (AMD EPYC), summing to 2.9 min.", "r²SCAN single point, 7 runs: from 4 s (8 atoms, 32 k-points) to 80 s (63 atoms, 4 k-points, spin-polarised) on 4 vCPUs (AMD EPYC), summing to 5.4 min.", "Together these used 1.8 vCPU-hours.", "Its runs, timed or not, include those on the perfect crystal, but not any shared ones behind its element's energy."]}}